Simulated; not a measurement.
{"formula": "CsKCuCl4", "space_group": "P2_1/m", "property": "orbital make-up of the electronic states", "method": {"name": "r²SCAN+U+rVV10 (U = 3 eV on Cu), with Löwdin's projections of the states", "program": "our DFT code", "known_error": "In our tests on eleven compounds of Cr to Ni, VASP's U, which acts on other orbitals than our DFT code's, gave the d states 1 to 9 points more of the valence edge, in one made the lowest empty state another band's, and moved the d states' centre up by up to 0.4 eV and the anion's p down by up to 0.6 in the five where those were compared, while another choice of orbitals often changes a share by 10 to 60% of itself."}, "notes": ["Our DFT code projects the states on free atoms' orbitals, made orthogonal by Löwdin's method, and our own script averages over energy, so counts and shares are approximate.", "A shell's centre is the mean energy of the middle 80% of its filled states, over all its element's atoms, and its marks are the means around their 10% and 90% points. Its count includes its share of the bonds, so a formally empty shell has one too.", "Energies are from the valence-band top, and states are counted down to −12 eV, or −17 for Cs 5p, K 3p and Cl 3p. A shell may have gaps between its marks, so its centre is a mean and needn't be a level. Weight in a distant band can pull a mark far out, and the centre too.", "The U lowers the filled states of the shell that it acts on and raises the empty ones, so these figures depend on its size.", "The shares of the highest filled and the lowest empty state are means over any states that are degenerate with them. Those within 0.3 eV can differ, since a flatter band nearby can outweigh that state.", "The rest of the states lies in shells that aren't named, such as most elements' outer s, or in no orbital, as between the atoms. Most metals' empty p shells aren't projected on, so their neighbours' counts and shares take in part of that weight.", "The empty d shell of Cs isn't projected on, so the other atoms' shares take in part of that weight.", "These states are calculated without spin–orbit coupling, which would split Cs 5p.", "The remaining notes are on the crystal's structure and ground state.", "In our tests on five chlorides and bromides, the gap in r²SCAN with a U was up to 1.5 eV too narrow.", "r²SCAN+U+rVV10 can choose the wrong magnetic order, or give one to a crystal that really has none."], "caution": "The crystal's structure or ground state is in some doubt; see the notes after the results.", "values": {"filled_shells": {"Cs 5p": {"electrons_per_atom": 6.0, "centre_eV": -6.33, "lower_mark_eV": -6.4, "upper_mark_eV": -6.0}, "K 3p": {"electrons_per_atom": 6.0, "centre_eV": -11.7, "lower_mark_eV": -11.8, "upper_mark_eV": -11.6}, "Cu 3d": {"electrons_per_atom": 9.3, "centre_eV": -3.46, "lower_mark_eV": -4.6, "upper_mark_eV": -1.0}, "Cl 3p": {"electrons_per_atom": 5.7, "centre_eV": -1.52, "lower_mark_eV": -3.5, "upper_mark_eV": -0.5}}, "shares_within_0.3_eV_of_the_valence_band_top_percent": {"Cl 3p": 81, "Cu 3d": 18, "the rest": 2}, "shares_within_0.3_eV_of_the_conduction_band_bottom_percent": {"Cu 3d": 55, "Cl 3p": 42, "the rest": 3}, "shares_of_the_highest_filled_state_percent": {"Cl 3p": 83, "Cu 3d": 16, "the rest": 1}, "shares_of_the_lowest_empty_state_percent": {"Cu 3d": 56, "Cl 3p": 40, "the rest": 4}}, "structure": {"cell": {"a": 6.035, "b": 7.29, "c": 9.31, "beta": 100.45}, "sites": [["Cs", "2e", 0.2438, 0.25, 0.4082], ["K", "2e", 0.6715, 0.25, 0.9615], ["Cu", "2e", 0.1264, 0.25, 0.7906], ["Cl", "2e", 0.1926, 0.25, 0.0363], ["Cl", "2e", 0.7979, 0.25, 0.6362], ["Cl", "4f", 0.2798, 0.5177, 0.7463]], "relaxed_in": "r²SCAN+U+rVV10 (U = 3 eV on Cu)", "starting_structure": "a calculated one from the Alexandria database"}, "ground_state": {"method": "r²SCAN+U+rVV10", "program": "our DFT code", "energy_above_hull_meV_per_atom": 34, "magnetic_order": "antiferromagnetic"}, "notes_on_the_results": {"notes": ["The highest energy at which Cs 5p holds most of the states is −6.17 eV, and the next band begins 0.95 eV above that. The highest energy at which K 3p holds most of the states is −11.62 eV, and the next band begins 5.15 eV above that.", "The remaining notes are on the crystal's structure and ground state.", "The electrons with a U may settle in several states, and this is the lowest that a search found in this cell."]}, "run_times": {"this_property": ["Our DFT code, r²SCAN+U+rVV10 single point with density of states (28 atoms, 3×3×3 k-mesh, 6×6×6 k-mesh for the density of states, spin-polarised): 4.2 min on 16 vCPUs (Intel Xeon)."]}}